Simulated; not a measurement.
{"formula": "GdCuAl3", "space_group": "I4mm", "property": "relaxed structure and formation energy", "method": {"name": "r²SCAN", "program": "dft", "known_error": "On alloys and other crystals with few anions or none in our tests, it missed measured formation enthalpies by 0.05 eV per atom and volumes by 1.5% on average. Its competing phases and elements may have used one too. Put on one zero, their energies agreed within 0.13 meV per atom in nine of ten, but about one magnetic run in fifty ended in another state."}, "notes": ["A learned potential took the relaxation's first steps, and DFT finished it. No distortion of lower symmetry was looked for, except any that an order of spins or orbitals brings, so the crystal may be unstable against one.", "The hull is built from a list of measured and predicted phases of these elements, in the same method. Most of those were relaxed by a learned potential and then loosely by DFT, which in a few left the potential's cell as it was.", "In our tests the cohesive energies of 22 transition metals missed by 0.4 eV per atom on average, and a compound carries its elements' errors in proportion.", "The states at the Fermi level are averaged over about 0.1 eV.", "A label such as Al1 counts that element's sites, in the structure's order.", "The formation energy is relative to ferromagnetic hcp Gd, fcc Cu and fcc Al.", "Our list of phases has no other structure of this formula, so none was compared.", "r²SCAN can choose the wrong magnetic order in a metal."], "caution": "Some of these results are doubtful; see the notes after them.", "values": {"formation_energy_eV_per_atom": -0.477, "energy_above_hull_meV_per_atom": 0, "cohesive_energy_eV_per_atom": 4.22, "band_gap_eV": 0.0, "states_at_fermi_level_per_eV_per_atom": 0.24, "unenhanced_sommerfeld_coefficient_mJ_per_K2_per_mol_of_atoms": 0.57, "density_g_per_cm3": 5.49, "volume_Å3_per_atom": 18.26, "magnetic_order": "antiferromagnetic", "kind_of_order_is_decided_in_this_method": false, "net_moment_μB_per_formula_unit": 0.0, "dimensions_of_bonding": 3, "is_polar": true, "nearest_neighbours_Å": {"Cu–Al": 2.34, "Gd–Al": 3.09}, "neighbours": {"Gd": "12 Al (4 at 3.09, 4 at 3.35 and 4 at 3.38 Å) and 4 Cu at 3.23 Å", "Cu": "5 Al (1 at 2.34 and 4 at 2.43 Å) and 4 Gd at 3.23 Å", "Al1": "1 Cu at 2.34 Å, 4 Al at 2.68 Å and 4 Gd at 3.09 Å", "Al2": "2 Cu at 2.43 Å, 6 Al (2 at 2.68 and 4 at 2.93 Å) and 4 Gd (2 at 3.35 and 2 at 3.38 Å) [distorted cuboctahedron]"}, "lowest_mixture_of_other_formulas": [{"formula": "Gd3Cu2Al7", "space_group": "R-3m", "share_of_atoms": 0.667, "formation_energy_eV_per_atom": -0.525, "structure_is_by_analogy": true}, {"formula": "GdCu4Al8", "space_group": "I4/mmm", "share_of_atoms": 0.289, "formation_energy_eV_per_atom": -0.337, "structure_is_from": "the Materials Project"}, {"formula": "GdAl3", "space_group": "P6_3/mmc", "share_of_atoms": 0.044, "formation_energy_eV_per_atom": -0.454, "structure_is_from": "the Materials Project"}], "energy_above_that_mixture_meV_per_atom": -9}, "structure": {"cell": {"a": 4.148, "c": 10.612}, "sites": [["Gd", "2a", 0, 0, 0], ["Cu", "2a", 0, 0, 0.3716], ["Al", "2a", 0, 0, 0.5925], ["Al", "4b", 0, 0.5, 0.2517]], "relaxed_in": "r²SCAN", "before_relaxation": {"source": "a calculated one from the Materials Project", "space_group": "I4mm", "cell": {"a": 4.148, "c": 10.598}, "sites": [["Gd", "2a", 0, 0, 0], ["Cu", "2a", 0, 0, 0.3716], ["Al", "2a", 0, 0, 0.5927], ["Al", "4b", 0, 0.5, 0.2518]]}}, "notes_on_the_results": {"notes": ["The relaxed crystal is itself among the listed phases, one from the Materials Project, and the Materials Project or the COD lists a sample in its space group.", "The magnetic order is undecided, since the lowest states are too close to rank with confidence."]}, "run_times": {"relaxation_and_ground_state": ["r²SCAN single point, 7 runs (spin-polarised): from 10 s (5 atoms, 128 k-points) to 25 s (10 atoms, 256 k-points, light settings) on 4 vCPUs (AMD EPYC), summing to 1.9 min.", "r²SCAN single point, 2 runs (10 atoms, spin-polarised): 13 s (288 k-points, light settings) and 20 s (576 k-points) on 16 vCPUs (AMD EPYC).", "r²SCAN relaxation (5 atoms, 400 k-points, spin-polarised, 5 steps): 21 s on 4 vCPUs (AMD EPYC).", "r²SCAN single point with band energies (10 atoms, 576 k-points, bands at 314 k-points, spin-polarised): 44 s on 16 vCPUs (AMD EPYC).", "Together these used 30 vCPU-minutes."]}}